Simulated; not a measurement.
{"formula": "Cs2LiMnCl6", "space_group": "C2/m", "property": "band gap", "method": {"name": "HSE06, without phonons or spin–orbit coupling", "program": "dft", "known_error": "In our tests on 44 magnetic insulators of 3d metals, HSE06 missed the measured gap, mostly an edge of absorption, by 0.7 eV on average, and was usually too wide."}, "notes": ["The least direct gap is taken within one spin.", "HSE06's band edges were sought on its k-mesh, at points where the ground state's bands lie at or near their edges, and where its own levels pointed to a narrower gap. So a place that symmetry doesn't fix is usually taken from those bands, and is only rough.", "HSE06 can hold up moments and open a false gap in a compound that is really a metal, as many with one d electron or a mixed valence are.", "Coordinates of k are in the reciprocal axes of the conventional cell.", "The remaining notes are on the crystal's structure and ground state.", "r²SCAN+U+rVV10 can choose the wrong magnetic order, or give one to a crystal that really has none."], "caution": "The crystal's structure or ground state is in some doubt; see the notes after the results.", "values": {"band_gap_eV": 1.62, "gap_type": "indirect", "valence_top_at": "Γ", "conduction_bottom_at": "near k = (0.02, 0.5, 0.5)", "least_direct_gap_eV": 1.75, "least_direct_gap_at": "near k = (0, 0.41, 0.24)", "sizes_of_the_largest_moments_within_atomic_spheres_μB": {"Mn": 3.74}}, "structure": {"cell": {"a": 12.533, "b": 7.021, "c": 6.028, "beta": 90.7}, "sites": [["Cs", "4i", 0.3278, 0, 0.753], ["Li", "2a", 0, 0, 0], ["Mn", "2c", 0, 0, 0.5], ["Cl", "4i", 0.1634, 0, 0.2458], ["Cl", "8j", 0.0749, 0.2341, 0.7261]], "relaxed_in": "r²SCAN+U+rVV10 (U = 1.7 eV on Mn)", "starting_structure": "a calculated one, made by putting other elements into a structure from the Materials Project or the Crystallography Open Database and relaxing it with the learned potential PET-OMat"}, "ground_state": {"method": "r²SCAN+U+rVV10", "program": "dft", "energy_above_hull_meV_per_atom": 0, "band_gap_eV": 0.53, "magnetic_order": "ferromagnetic", "kind_of_order_is_decided_in_this_method": false}, "notes_on_the_results": {"notes": ["Both edges belong to the majority spin.", "The remaining notes are on the crystal's structure and ground state.", "The crystal's relaxation began in space group P-3m1 with 10 atoms in the primitive cell, and didn't keep that symmetry.", "The magnetic order is undecided, since the lowest states are too close to rank with confidence."]}, "run_times": {"this_property": ["HSE06 single point with band energies (10 atoms, 30 k-points, bands at 10 k-points, spin-polarised): 28 s on 16 vCPUs (AMD EPYC)."]}}